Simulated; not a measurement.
{"step": "CH2C(O)CHNCH* + O* → CH2C(O)CHNC* + OH*", "face": "Cu(111)", "about": "Part of a network of reactions for the thermal atomic layer deposition of Cu on itself. The slab was cut from the crystal at rev-vdW-DF2's lattice (a = 3.608 Å), and is 6.2 Å thick, with its lowest 50% of atoms held. In rev-vdW-DF2's tests of this slab with Cl, CO and an adatom, a finer k-mesh than the energies' moved an energy of adsorption by up to 0.02 eV (1.4%), a wider cell (where the site was the same) by 0.03 eV (2.2%), and more held layers by 0.04 eV (3.0%), where the percentages are of those energies' mean size.", "method": "Plane-wave PAW DFT in our DFT code. rev-vdW-DF2 made the structures and vibrations, from starts that learned potentials proposed, and r²SCAN+rVV10, optB88-vdW and RPBE are single points on those structures. optB88-vdW is close kin to rev-vdW-DF2, so their agreement shows little, and RPBE has no dispersion, so it binds large fragments too weakly. A star marks what is adsorbed. Each fragment is alone in its cell on a clean face, where a film that grows is crowded and rough. Energies are electronic, with no zero-point energy unless they say so. The slab is Cu64, with its lowest 32 atoms held, in a cell of 0.90 nm² by 22.5 Å, with a dipole correction. Its k-mesh is 2×2 shifted for structures and 4×4 shifted for energies, which are extrapolated from a Gaussian smearing of 0.2 eV. Each energy had a search for lower electronic states. rev-vdW-DF2's also tested for a magnet, and the other methods have spin only where it found one. Wavenumbers are with the slab held still, so by the reduced mass the stretch of a bond to one of its atoms is too low, by up to about half where that atom is much the lighter. Reactants and products are each at their lowest found, and apart, from runs that aren't among those timed here. Atoms count as bonded within 1.22 times the sum of their covalent radii plus 0.1 Å, and hollows of different stacking aren't told apart.", "search": "The learned potential PET-MAD began 18 scans and 40 guesses with the bonds half made, and refined the lowest, which it also tried at 24 other places. Another learned potential climbed from 32 copies of the lowest tops. DFT tried 4 of the lowest paths, and a lower one may exist. Moves between sites and conformers are taken to be faster than the step. One calculator jumped between all these structures, which is the likely cause of any warning on its trajectory's energy.", "known_errors": ["Against 15 barriers of small molecules on Ru, Rh, Ir and NiAl, derived from measurements (three are those of functionals that match molecular beams, one of them RPBE), the mean absolute error was 0.41 eV (46% of the mean size) in rev-vdW-DF2, 0.50 (55%) in r²SCAN+rVV10, 0.35 (39%) in optB88-vdW and 0.16 (18%) in RPBE. On average rev-vdW-DF2 put the 7 from the gas 0.56 eV (77%) too low, the 5 splittings on the surface 0.29 eV (31%) too low and the 3 recombinations 0.28 eV (22%) too high. In rev-vdW-DF2, 29 differences between them of over 0.2 eV (0.87 on average) were 58% off, and 86% had the right sign. So rev-vdW-DF2 missed our pass mark (0.2 eV and 25%, with differences under 50% off and 85% right in sign). RPBE met it. Trends between faces are barely tested. No measured case had a halogen, a precursor or a large ligand, or was on Mo or a silicide.", "A random 162 steps were searched again on PET-MAD alone, about three times as hard and from another seed. In rev-vdW-DF2 its top was over 0.1 eV lower (about 14% of a typical barrier) in 24, and that much higher in 11. Only 10 of the lower ones were converged saddles that lead to the products, and those were at most 0.5 eV lower.", "As a test of the program alone, VASP made r²SCAN+rVV10 single points on the same structures for 1099 steps of smaller fragments without spin. Its barriers differed from our DFT code's by a mean 0.004 eV (0.6% of their mean size), and by at most 0.03."], "outcome": "The top is a saddle that was converged on DFT's forces, with a negative curvature along its mode. DFT relaxations from its two sides gave the structures before and after it. Those could stop at 0.05 eV/Å, so either may be a shelf and no true minimum.", "top_above_the_reactants_eV": {"rev-vdW-DF2": 0.33, "r²SCAN+rVV10": 0.41, "optB88-vdW": 0.33, "RPBE": 0.29, "range": "0.12 eV, 35% of their mean size (0.08 eV without RPBE)"}, "reaction_energy_eV": {"rev-vdW-DF2": -0.4, "r²SCAN+rVV10": -0.55, "optB88-vdW": -0.37, "RPBE": -0.32, "range": "0.23 eV, 56% of their mean size (0.18 eV without RPBE)", "signs": "agree"}, "rates": {"about": "By transition-state theory, at kT/h over the highest in free energy of the top and the two sides, with no tunnelling, diffusion or count of equivalent paths. Where two fragments meet, a constant is per site, and is to be multiplied by both coverages. The adsorbate's atoms vibrate harmonically on a rigid slab, with imaginary modes and those under 50 cm⁻¹ raised to that, which understates the entropy of what is loosely bound.", "°C": [200, 300, 400], "forward": {"rev-vdW-DF2_zero_point_change_to_the_top_eV": -0.13, "rev-vdW-DF2_prefactor_over_the_top_at_300_°C_per_s": "5.9e+12", "log10_rate_constant_per_s": {"rev-vdW-DF2": [10.6, 11.0, 11.3], "r²SCAN+rVV10": [9.8, 10.4, 10.8], "optB88-vdW": [10.6, 11.0, 11.3], "RPBE": [11.0, 11.4, 11.6], "range": [1.2, 1.0, 0.8], "range_without_RPBE": [0.8, 0.6, 0.5]}}, "backward": {"rev-vdW-DF2_zero_point_change_to_the_top_eV": -0.09, "rev-vdW-DF2_prefactor_over_the_top_at_300_°C_per_s": "2.2e+12", "log10_rate_constant_per_s": {"rev-vdW-DF2": [5.5, 6.7, 7.5], "r²SCAN+rVV10": [3.2, 4.8, 5.9], "optB88-vdW": [5.9, 7.0, 7.8], "RPBE": [6.8, 7.8, 8.5], "range": [3.6, 3.0, 2.6], "range_without_RPBE": [2.7, 2.2, 1.9]}}}, "in_rev-vdW-DF2": {"apart": {"CH2C(O)CHNCH*": "C to 1 Cu (×4); O to 1 Cu", "O*": "O to 3 Cu", "CH2C(O)CHNC*": "C to 3 Cu; C to 1 Cu (×2); O to 2 Cu", "OH*": "O to 3 Cu"}, "along_the_path": {"before": {"eV_against_the_top_on_the_structures_mesh": -0.45, "parting_C1–H2_Å": 1.1, "forming_H2–O11_Å": 2.41, "bonded": "C to 1 Cu (×3); O to 2 Cu; O to 3 Cu"}, "top": {"eV_against_the_top_on_the_structures_mesh": 0.0, "parting_C1–H2_Å": 1.32, "forming_H2–O11_Å": 1.3, "bonded": "C to 1 Cu (×2); O to 2 Cu; O to 3 Cu"}, "after": {"eV_against_the_top_on_the_structures_mesh": -0.7, "parting_C1–H2_Å": 3.85, "forming_H2–O11_Å": 0.97, "bonded": "C to 2 Cu; C to 1 Cu (×2); O to 2 Cu; O to 3 Cu"}}, "at_the_top": {"bonds_to_the_slab_Å": {"C1–Cu(s)": [2.03], "C7–Cu(s)": [2.14], "O10–Cu(s)": [2.08, 2.13], "O11–Cu(s)": [1.95, 1.97, 2.03]}, "own_bonds_Å": {"C1–H2": 1.32, "C1–N3": 1.22, "N3–C4": 1.32, "C4–C6": 1.44, "C6–C7": 1.43, "C6–O10": 1.32}, "bader_charge_e": -1.49, "bader_charges_e": {"C1": 0.5, "N3": -1.38, "C4": 0.49, "C6": 0.64, "C7": -0.17, "O10": -1.11, "O11": -1.03}, "work_function_eV": {"clean": 5.02, "with_it": 4.6}, "d_band_centre_of_the_bonded_atoms_when_clean_eV": -2.44, "largest_move_of_a_slab_atom_Å": 0.19, "wavenumbers_cm-1": "1319i 84 95 136 167 230 246 261 286 308 379 382 436 454 549 594 634 687 698 857 913 974 1085 1165 1218 1276 1286 1376 1420 1862 2984 3080 3108", "structure_Å": "C1 0.00 0.00 2.01; H2 0.95 0.91 1.95; N3 -0.31 -0.97 2.67; C4 -0.58 -2.23 2.94; H5 -1.41 -2.46 3.60; C6 0.17 -3.26 2.28; C7 -0.31 -4.61 2.21; H8 0.46 -5.38 2.29; H9 -1.23 -4.84 2.75; O10 1.30 -2.92 1.67; O11 1.81 1.64 1.30; Cu(s) -0.62 0.27 0.09; Cu(s) -0.67 -4.21 0.14; Cu(s) 2.00 -4.13 0.07; Cu(s) 0.74 -1.91 -0.06; Cu(s) 3.25 2.46 0.12; Cu(s) 2.05 0.22 -0.04; Cu(s) 0.64 2.56 0.04"}}, "run_times": ["a search for a fragment's poses with the learned potential PET-MAD (74 atoms): 500 s on 16 vCPUs (AMD EPYC).", "a search for a step's saddles with the learned potential PET-MAD (75 atoms): 893 s on 16 vCPUs (AMD EPYC).", "rev-vdW-DF2 search for a saddle and its ends in our DFT code, with the learned potential PET-MAD choosing the steps, 2 runs (75 atoms): 625 to 1,112 s each on 16 vCPUs (AMD EPYC, Intel Xeon).", "rev-vdW-DF2 relaxation of a slab in our DFT code (64 atoms): 33 s on 16 vCPUs (AMD EPYC).", "rev-vdW-DF2 single point on a slab in our DFT code, with a search for lower electronic states, 3 runs (64 to 75 atoms): 61 to 339 s each on 16 vCPUs (AMD EPYC, Intel Xeon).", "r²SCAN+rVV10 single point on a slab in our DFT code, with a search for lower electronic states, 2 runs (64 to 75 atoms): 156 to 206 s each on 16 vCPUs (AMD EPYC).", "optB88-vdW single point on a slab in our DFT code, with a search for lower electronic states, 2 runs (64 to 75 atoms): 51 to 187 s each on 16 vCPUs (AMD EPYC, Intel Xeon).", "RPBE single point on a slab in our DFT code, with a search for lower electronic states, 2 runs (64 to 75 atoms): 42 to 92 s each on 16 vCPUs (AMD EPYC, Intel Xeon).", "searches for saddles and their ends with a learned potential, and not DFT (75 atoms): 27 s on one shared H100.", "rev-vdW-DF2 force constants of an adsorbate by finite differences in our DFT code, 2 runs (75 atoms): 1,233 to 1,331 s each on 16 vCPUs (Intel Xeon)."]}